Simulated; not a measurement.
{"series": "Responses to fields and strains: Fluorite oxides with 2 Mg on cation sites and 4 Ta on cation sites, in a cell of 32 formula units, stress-free", "what_changes": "the host", "about": "These values are gathered from the members' own records, and the series may have further members that aren't given here. A pair of members is compared in the methods that have both. The methods disagree on it if two put it in opposite orders, each by more than any stated margin, and it's otherwise too close to tell if one is within that margin. Signs are counted likewise. A percentage is null where the mean size is within the margin. Agreement between methods doesn't show that they're right.", "quantities": [{"quantity": "the polar phase's mean static permittivity", "methods_and_checks": ["DFT, for one domain at 0 K, from structures that the learned potential PET-MAD proposed. Each functional has its own relaxations. Against measurements, the static permittivity of stress-free cells in r²SCAN+rVV10 had errors of −31 to +145% (8 values) in HfO2 and its alloys and −11 to +27% (6 values) in ZrO2 and its alloys."], "members": [{"member": "Hf0.5Zr0.5O2", "r²SCAN+rVV10": 23.7, "r²SCAN": 24.7, "PBEsol": 25.0, "LDA": 23.5, "HSE06": 23.8}, {"member": "HfO2", "r²SCAN+rVV10": 22.1, "r²SCAN": 23.0, "PBEsol": 23.5, "LDA": 22.1, "HSE06": 22.3}, {"member": "ZrO2", "r²SCAN+rVV10": 25.8, "r²SCAN": 26.9, "PBEsol": 27.0, "LDA": 25.3, "HSE06": 25.9}], "agreement": {"margin": 0.3, "all methods": {"on_each_member's_sign": {"agree": 3, "disagree": 0}, "on_each_pair's_order": {"agree": 3, "disagree": 0}}, "r²SCAN against r²SCAN+rVV10": {"on_each_member's_sign": {"agree": 3, "disagree": 0}, "on_each_pair's_order": {"agree": 3, "disagree": 0}, "mean_difference": 1.0, "mean_absolute_difference_as_percent_of_the_mean_size": 4.2, "mean_absolute_difference_in_changes_between_members_as_percent_of_their_mean_size": 5.4}, "PBEsol against r²SCAN+rVV10": {"on_each_member's_sign": {"agree": 3, "disagree": 0}, "on_each_pair's_order": {"agree": 3, "disagree": 0}, "mean_difference": 1.3, "mean_absolute_difference_as_percent_of_the_mean_size": 5.4, "mean_absolute_difference_in_changes_between_members_as_percent_of_their_mean_size": 5.4}, "LDA against r²SCAN+rVV10": {"on_each_member's_sign": {"agree": 3, "disagree": 0}, "on_each_pair's_order": {"agree": 3, "disagree": 0}, "mean_difference": -0.233, "mean_absolute_difference_as_percent_of_the_mean_size": 1.0, "mean_absolute_difference_in_changes_between_members_as_percent_of_their_mean_size": 13.5}, "HSE06 against r²SCAN+rVV10": {"on_each_member's_sign": {"agree": 3, "disagree": 0}, "on_each_pair's_order": {"agree": 3, "disagree": 0}, "mean_difference": 0.133, "mean_absolute_difference_as_percent_of_the_mean_size": 0.6, "mean_absolute_difference_in_changes_between_members_as_percent_of_their_mean_size": 2.7}}}, {"quantity": "the polar phase's e33, in C/m²", "methods_and_checks": ["DFT, for one domain at 0 K, from structures that the learned potential PET-MAD proposed. Each functional has its own relaxations. Signs are for an axis along the polarisation, as counted from the fluorite structure. This quantity wasn't checked against measurements in HfO2 or ZrO2."], "members": [{"member": "Hf0.5Zr0.5O2", "r²SCAN+rVV10": -1.56, "r²SCAN": -1.5, "PBEsol": -1.46, "LDA": -1.6, "HSE06": -1.51}, {"member": "HfO2", "r²SCAN+rVV10": -1.47, "r²SCAN": -1.42, "PBEsol": -1.39, "LDA": -1.51, "HSE06": -1.46}, {"member": "ZrO2", "r²SCAN+rVV10": -1.74, "r²SCAN": -1.64, "PBEsol": -1.6, "LDA": -1.8, "HSE06": -1.59}], "agreement": {"margin": 0.015, "all methods": {"on_each_member's_sign": {"agree": 3, "disagree": 0}, "on_each_pair's_order": {"agree": 3, "disagree": 0}}, "r²SCAN against r²SCAN+rVV10": {"on_each_member's_sign": {"agree": 3, "disagree": 0}, "on_each_pair's_order": {"agree": 3, "disagree": 0}, "mean_difference": 0.07, "mean_absolute_difference_as_percent_of_the_mean_size": 4.4, "mean_absolute_difference_in_changes_between_members_as_percent_of_their_mean_size": 18.5}, "PBEsol against r²SCAN+rVV10": {"on_each_member's_sign": {"agree": 3, "disagree": 0}, "on_each_pair's_order": {"agree": 3, "disagree": 0}, "mean_difference": 0.107, "mean_absolute_difference_as_percent_of_the_mean_size": 6.7, "mean_absolute_difference_in_changes_between_members_as_percent_of_their_mean_size": 22.2}, "LDA against r²SCAN+rVV10": {"on_each_member's_sign": {"agree": 3, "disagree": 0}, "on_each_pair's_order": {"agree": 3, "disagree": 0}, "mean_difference": -0.0467, "mean_absolute_difference_as_percent_of_the_mean_size": 2.9, "mean_absolute_difference_in_changes_between_members_as_percent_of_their_mean_size": 7.4}, "HSE06 against r²SCAN+rVV10": {"on_each_member's_sign": {"agree": 3, "disagree": 0}, "on_each_pair's_order": {"agree": 3, "disagree": 0}, "mean_difference": 0.07, "mean_absolute_difference_as_percent_of_the_mean_size": 4.4, "mean_absolute_difference_in_changes_between_members_as_percent_of_their_mean_size": 51.9}}}, {"quantity": "the polar phase's d33 with its plane clamped, in pm/V", "methods_and_checks": ["DFT, for one domain at 0 K, from structures that the learned potential PET-MAD proposed. Each functional has its own relaxations. Signs are for an axis along the polarisation, as counted from the fluorite structure. This quantity wasn't checked against measurements in HfO2 or ZrO2."], "members": [{"member": "Hf0.5Zr0.5O2", "r²SCAN+rVV10": -4.1, "r²SCAN": -3.94, "PBEsol": -4.01, "LDA": -4.25, "HSE06": -3.88}, {"member": "HfO2", "r²SCAN+rVV10": -3.73, "r²SCAN": -3.61, "PBEsol": -3.71, "LDA": -3.86, "HSE06": -3.7}, {"member": "ZrO2", "r²SCAN+rVV10": -4.74, "r²SCAN": -4.45, "PBEsol": -4.51, "LDA": -4.93, "HSE06": -4.16}], "agreement": {"margin": 0.05, "all methods": {"on_each_member's_sign": {"agree": 3, "disagree": 0}, "on_each_pair's_order": {"agree": 3, "disagree": 0}}, "r²SCAN against r²SCAN+rVV10": {"on_each_member's_sign": {"agree": 3, "disagree": 0}, "on_each_pair's_order": {"agree": 3, "disagree": 0}, "mean_difference": 0.19, "mean_absolute_difference_as_percent_of_the_mean_size": 4.5, "mean_absolute_difference_in_changes_between_members_as_percent_of_their_mean_size": 16.8}, "PBEsol against r²SCAN+rVV10": {"on_each_member's_sign": {"agree": 3, "disagree": 0}, "on_each_pair's_order": {"agree": 3, "disagree": 0}, "mean_difference": 0.113, "mean_absolute_difference_as_percent_of_the_mean_size": 2.7, "mean_absolute_difference_in_changes_between_members_as_percent_of_their_mean_size": 20.8}, "LDA against r²SCAN+rVV10": {"on_each_member's_sign": {"agree": 3, "disagree": 0}, "on_each_pair's_order": {"agree": 3, "disagree": 0}, "mean_difference": -0.157, "mean_absolute_difference_as_percent_of_the_mean_size": 3.7, "mean_absolute_difference_in_changes_between_members_as_percent_of_their_mean_size": 5.9}, "HSE06 against r²SCAN+rVV10": {"on_each_member's_sign": {"agree": 3, "disagree": 0}, "on_each_pair's_order": {"agree": 3, "disagree": 0}, "mean_difference": 0.277, "mean_absolute_difference_as_percent_of_the_mean_size": 6.6, "mean_absolute_difference_in_changes_between_members_as_percent_of_their_mean_size": 54.5}}}, {"quantity": "the tetragonal phase's mean static permittivity", "methods_and_checks": ["DFT, for one domain at 0 K, from structures that the learned potential PET-MAD proposed. Each functional has its own relaxations. Against measurements, the static permittivity of stress-free cells in r²SCAN+rVV10 had errors of −31 to +145% (8 values) in HfO2 and its alloys and −11 to +27% (6 values) in ZrO2 and its alloys."], "members": [{"member": "Hf0.5Zr0.5O2", "note": "In every method the tetragonal cell has distorted with the cell's own period, and only 65 to 73% of the Hf and Zr that could have eight bonds keep them. That can halve its permittivity.", "r²SCAN+rVV10": 44.4, "r²SCAN": 60.8, "PBEsol": 45.8, "LDA": 40.1, "HSE06": 58.3}, {"member": "HfO2", "note": "In every method the tetragonal cell has distorted with the cell's own period, and only 27 to 62% of the Hf and Zr that could have eight bonds keep them. That can halve its permittivity.", "r²SCAN+rVV10": 46.1, "r²SCAN": 42.9, "PBEsol": 47.4, "LDA": 40.3, "HSE06": 27.4}, {"member": "ZrO2", "note": "In r²SCAN and HSE06 the tetragonal cell has distorted with the cell's own period, and only 77% of the Hf and Zr that could have eight bonds keep them. That can halve its permittivity.", "r²SCAN+rVV10": 46.2, "r²SCAN": 57.7, "PBEsol": 47.8, "LDA": 49.1, "HSE06": 49.4}], "agreement": {"margin": 0.5, "all methods": {"on_each_member's_sign": {"agree": 3, "disagree": 0}, "on_each_pair's_order": {"agree": 0, "disagree": 2, "too_close_to_tell": 1}}, "r²SCAN against r²SCAN+rVV10": {"on_each_member's_sign": {"agree": 3, "disagree": 0}, "on_each_pair's_order": {"agree": 0, "disagree": 2, "too_close_to_tell": 1}, "mean_difference": 8.23, "mean_absolute_difference_as_percent_of_the_mean_size": 22.8, "mean_absolute_difference_in_changes_between_members_as_percent_of_their_mean_size": 1088.9}, "PBEsol against r²SCAN+rVV10": {"on_each_member's_sign": {"agree": 3, "disagree": 0}, "on_each_pair's_order": {"agree": 2, "disagree": 0, "too_close_to_tell": 1}, "mean_difference": 1.43, "mean_absolute_difference_as_percent_of_the_mean_size": 3.1, "mean_absolute_difference_in_changes_between_members_as_percent_of_their_mean_size": 16.7}, "LDA against r²SCAN+rVV10": {"on_each_member's_sign": {"agree": 3, "disagree": 0}, "on_each_pair's_order": {"agree": 1, "disagree": 0, "too_close_to_tell": 2}, "mean_difference": -2.4, "mean_absolute_difference_as_percent_of_the_mean_size": 9.5, "mean_absolute_difference_in_changes_between_members_as_percent_of_their_mean_size": 483.3}, "HSE06 against r²SCAN+rVV10": {"on_each_member's_sign": {"agree": 3, "disagree": 0}, "on_each_pair's_order": {"agree": 0, "disagree": 2, "too_close_to_tell": 1}, "mean_difference": -0.533, "mean_absolute_difference_as_percent_of_the_mean_size": 26.2, "mean_absolute_difference_in_changes_between_members_as_percent_of_their_mean_size": 1811.1}}}, {"quantity": "the monoclinic phase's mean static permittivity", "methods_and_checks": ["DFT, for one domain at 0 K, from structures that the learned potential PET-MAD proposed. Each functional has its own relaxations. Against measurements, the static permittivity of stress-free cells in r²SCAN+rVV10 had errors of −31 to +145% (8 values) in HfO2 and its alloys and −11 to +27% (6 values) in ZrO2 and its alloys."], "members": [{"member": "Hf0.5Zr0.5O2", "r²SCAN+rVV10": 19.1, "r²SCAN": 19.5, "PBEsol": 20.0, "LDA": 19.0, "HSE06": 18.8}, {"member": "HfO2", "r²SCAN+rVV10": 18.1, "r²SCAN": 18.5, "PBEsol": 19.0, "LDA": 18.2, "HSE06": 17.9}, {"member": "ZrO2", "r²SCAN+rVV10": 20.3, "r²SCAN": 20.7, "PBEsol": 21.1, "LDA": 20.0, "HSE06": 19.9}], "agreement": {"margin": 0.2, "all methods": {"on_each_member's_sign": {"agree": 3, "disagree": 0}, "on_each_pair's_order": {"agree": 3, "disagree": 0}}, "r²SCAN against r²SCAN+rVV10": {"on_each_member's_sign": {"agree": 3, "disagree": 0}, "on_each_pair's_order": {"agree": 3, "disagree": 0}, "mean_difference": 0.4, "mean_absolute_difference_as_percent_of_the_mean_size": 2.1, "mean_absolute_difference_in_changes_between_members_as_percent_of_their_mean_size": 0.0}, "PBEsol against r²SCAN+rVV10": {"on_each_member's_sign": {"agree": 3, "disagree": 0}, "on_each_pair's_order": {"agree": 3, "disagree": 0}, "mean_difference": 0.867, "mean_absolute_difference_as_percent_of_the_mean_size": 4.5, "mean_absolute_difference_in_changes_between_members_as_percent_of_their_mean_size": 4.5}, "LDA against r²SCAN+rVV10": {"on_each_member's_sign": {"agree": 3, "disagree": 0}, "on_each_pair's_order": {"agree": 3, "disagree": 0}, "mean_difference": -0.1, "mean_absolute_difference_as_percent_of_the_mean_size": 0.9, "mean_absolute_difference_in_changes_between_members_as_percent_of_their_mean_size": 18.2}, "HSE06 against r²SCAN+rVV10": {"on_each_member's_sign": {"agree": 3, "disagree": 0}, "on_each_pair's_order": {"agree": 3, "disagree": 0}, "mean_difference": -0.3, "mean_absolute_difference_as_percent_of_the_mean_size": 1.6, "mean_absolute_difference_in_changes_between_members_as_percent_of_their_mean_size": 9.1}}}]}